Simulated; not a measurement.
{"formula": "Zn3In2S6", "space_group": "P3m1", "property": "relaxed structure and ground state", "method": {"name": "BEEF-vdW", "program": "VASP 6.6.1", "in_general": "The crystal is relaxed with density functional theory in VASP, a plane-wave PAW code, using BEEF-vdW, a nonlocal van der Waals functional that was trained on molecules, solids and surfaces, with spin. DFT starts from a learned potential's guess (PET-MAD or PET-OMat) where that lies near the starting structure, and from the starting structure too where the guess goes far. A few collinear magnetic orders are tried wherever a moment survives, and the relaxation keeps the starting symmetry unless such an order lowers it. All this is at 0 K, for perfectly ordered crystals, without zero-point energy, spin–orbit coupling or a Hubbard U. VASP gives the energies, forces and stresses, and our own optimiser moves the atoms and the cell, with the stress corrected for the finite cutoff."}, "structure": {"cell": {"a": 3.929, "c": 18.6}, "sites": [["Zn", "1a", 0, 0, 0], ["Zn", "1a", 0, 0, 0.4242], ["Zn", "1b", "1/3", "2/3", 0.5919], ["In", "1b", "1/3", "2/3", 0.1839], ["In", "1c", "2/3", "1/3", 0.7978], ["S", "1a", 0, 0, 0.239], ["S", "1a", 0, 0, 0.5591], ["S", "1a", 0, 0, 0.8778], ["S", "1b", "1/3", "2/3", 0.0468], ["S", "1b", "1/3", "2/3", 0.3877], ["S", "1b", "1/3", "2/3", 0.7267]], "relaxed_in": "BEEF-vdW", "starting_structure": "a calculated one from the Materials Project", "before_relaxation": {"space_group": "P3m1", "cell": {"a": 3.906, "c": 18.784}, "sites": [["Zn", "1a", 0, 0, 0], ["Zn", "1a", 0, 0, 0.4266], ["Zn", "1b", "1/3", "2/3", 0.5981], ["In", "1b", "1/3", "2/3", 0.1764], ["In", "1c", "2/3", "1/3", 0.8028], ["S", "1a", 0, 0, 0.2313], ["S", "1a", 0, 0, 0.5636], ["S", "1a", 0, 0, 0.8804], ["S", "1b", "1/3", "2/3", 0.0429], ["S", "1b", "1/3", "2/3", 0.3894], ["S", "1b", "1/3", "2/3", 0.7323]]}}, "values": {"volume_Å3_per_atom": 22.61, "density_g_per_cm3": 4.13, "formation_energy_eV_per_atom": -0.654, "band_gap_eV": 0.0, "magnetic_order": "none"}, "notes_on_the_results": {"notes": ["Relaxed Zn₃In₂S₆: space group P3m1, 11 atoms in the primitive cell, 22.61 Å³ per atom, 4.13 g/cm³", "Neighbours: Zn1, Zn2 and Zn3 have 4 S at 2.27 to 2.51 Å [ZnS₄ tetrahedron, angles 105 to 113°]. In1 has 4 S (3 at 2.49 and 1 at 2.55 Å) [InS₄ tetrahedron, angles 104 to 114°]. In2 has 6 S (3 at 2.63 and 3 at 2.71 Å) [InS₆ octahedron, angles 85 to 97°]. S1 has 3 In at 2.49 Å. S2 has 4 Zn (3 at 2.35 and 1 at 2.51 Å). S3 and S6 have 1 Zn at 2.27 to 2.51 Å and 3 In at 2.63 to 2.71 Å. S4 has 3 Zn at 2.43 Å and 1 In at 2.55 Å. S5 has 3 Zn at 2.37 Å. The shortest Zn–Zn distance is 3.86 Å and In–In 3.93 Å.", "The strongest bonds, judged by their lengths, form layers, and the shortest contact between those is Zn–S at 3.44 Å.", "DFT ends in this structure both from the starting structure and from a learned potential's guess.", "Formation energy: −0.654 eV per atom, from hcp Zn (space group P6_3/mmc), tetragonal In (space group I4/mmm) and orthorhombic S₈ (space group Fddd).", "Magnetism: no moments. No lower state came from starting with parallel spins.", "Band gap (BEEF-vdW): none, or under 0.05 eV, as the valence and conduction bands touch or nearly do. The density of states at the Fermi level, averaged over about 0.1 eV, is under 0.02 per eV per atom."]}, "run_times": {"this_calculation": ["VASP, BEEF-vdW single point, 4 runs (11 atoms, light settings): from 43 s (25 k-points, spin-polarised) to 84 s (144 k-points, spin-polarised) on 16 vCPUs, summing to 4.1 min.", "The learned potential PET-OMat, finite-difference Hessian to precondition DFT's relaxation, 3 runs (11 atoms): 7 to 9 s each on 4 vCPUs (AMD EPYC), summing to 23 s.", "VASP, BEEF-vdW relaxation, 3 runs (11 atoms): from 2.5 min (36 k-points, 4 steps) to 6.6 min (225 k-points, 3 steps) on 16 vCPUs (AMD EPYC), summing to 15 min.", "VASP, BEEF-vdW single point with band energies (11 atoms, 225 k-points, bands at 275 k-points): 9.6 min on 16 vCPUs (Intel Xeon).", "Together these used 7.6 vCPU-hours."]}}